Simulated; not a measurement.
{"formula": "YSc3", "space_group": "Imm2", "property": "orbital make-up of the electronic states", "method": {"name": "r²SCAN, with Löwdin's projections of the states", "program": "our DFT code", "known_error": "In our tests on 61 crystals, our DFT code and VASP agreed within 0.05 eV on a centre and 1 point on a share nine times in ten, but another choice of orbitals often changes a share by 10 to 60% of itself, and typically moves a centre by 0.1 eV, or by 0.3 for an early metal's d and 0.7 for a metal's p."}, "notes": ["Our DFT code projects the states on free atoms' orbitals, made orthogonal by Löwdin's method, and our own script averages over energy, so counts and shares are approximate.", "A shell's centre is the mean energy of the middle 80% of its filled states, over all its element's atoms, and its marks are the means around their 10% and 90% points. Its count includes its share of the bonds, so a formally empty shell has one too.", "Energies are from the Fermi level, and states are counted down to −17 eV. A shell may have gaps between its marks, so its centre is a mean and needn't be a level. Weight in a distant band can pull a mark far out, and the centre too.", "Densities of states are of both spins, and are converged to about 5%, except beside narrow peaks and in dips. Those at the Fermi level are averaged over about 0.1 eV, so beside a steep edge they take in its tail.", "The rest of the states lies in shells that aren't named, such as most elements' outer s, or in no orbital, as between the atoms. Most metals' empty p shells aren't projected on, so their neighbours' counts and shares take in part of that weight.", "The d shells of Y and Sc are wide enough to take in part of the neighbours' states, so their weight in the filled states and at the Fermi level can be too high.", "The remaining notes are on the crystal's structure and ground state.", "r²SCAN can give a metal moments that are too large, or that the real one lacks, and can choose the wrong order."], "caution": "The crystal's structure or ground state is in some doubt; see the notes after the results.", "structure": {"cell": {"a": 3.389, "b": 10.956, "c": 5.839}, "sites": [["Y", "2a", 0, 0, 0], ["Sc", "2b", 0, 0.5, 0.0054], ["Sc", "4d", 0, 0.2454, 0.3394]], "relaxed_in": "r²SCAN", "starting_structure": "a calculated one from the Alexandria database"}, "values": {"filled_shells": {"Y 4d": {"electrons_per_atom": 2.3, "centre_eV": -1.11, "lower_mark_eV": -2.3, "upper_mark_eV": -0.3}, "Sc 3d": {"electrons_per_atom": 1.8, "centre_eV": -0.89, "lower_mark_eV": -2.0, "upper_mark_eV": -0.2}}, "states_at_the_fermi_level_per_eV_per_atom": 0.85, "mean_states_per_eV_per_atom_in_ranges_from_the_fermi_level": {"−1.5 to 0 eV": 1.2, "−0.3 to 0 eV": 0.95, "0 to 0.3 eV": 0.95, "0 to 1.5 eV": 1.7}, "shares_at_the_fermi_level_percent": {"Sc 3d": 67, "Y 4d": 22, "the rest": 11}, "states_at_the_fermi_level_per_eV_per_atom_of_its_element": {"Y 4d": 0.74, "Sc 3d": 0.76}}, "ground_state": {"method": "r²SCAN", "program": "our DFT code", "energy_above_hull_meV_per_atom": 40, "magnetic_order": "ferromagnetic"}, "notes_on_the_results": {"notes": ["Within 1.5 eV of the Fermi level the density of states, per eV and atom and averaged over about 0.1 eV, is highest (2.35) at +1.30 eV. Within 1.5 eV of the Fermi level it is lowest (0.81) at the lower end of that range.", "The remaining notes are on the crystal's structure and ground state.", "Another structure of this formula, one built by analogy with a form of Lu₃Y, in space group P6_3/mmc, lies 16 meV per atom below the crystal."]}, "run_times": {"this_property": ["Our DFT code, r²SCAN single point with density of states (4 atoms, 11×11×11 k-mesh, 20×20×20 k-mesh for the density of states, spin-polarised): 52 s on 16 vCPUs (AMD EPYC)."]}}